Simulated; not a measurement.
{"formula": "MgFeAlO4", "space_group": "P4_122", "property": "Bader charges", "method": {"name": "r²SCAN+U (U = 2.5 eV on Fe), with Bader's analysis of the density", "program": "our DFT code", "known_error": "In our tests on over 100 crystals, our DFT code's and VASP's mean charges of an element differed by 0.01 e in the median, and by about 0.3 e at most, in perchlorates, where our DFT code's match a calculation with all the electrons."}, "notes": ["Sites are numbered by element in the order of the structure's list, and are given only where an element's atoms differ by 0.05 e or more.", "A Bader charge is not an oxidation state: in a salt it's usually smaller, and in an alloy it also counts how the atoms share the space.", "Our own script averages the atoms' charges, and gives any maximum of the density on a bond between two like atoms of a non-metal or metalloid to those atoms.", "The remaining notes are on the crystal's structure and ground state.", "In our tests on oxides, the gap in r²SCAN with a U missed measured ones by 0.5 eV on average, and was about as often too wide as too narrow.", "r²SCAN+U can choose the wrong magnetic order, or give one to a crystal that really has none."], "caution": "The crystal's structure or ground state is in some doubt; see the notes after the results.", "values": {"mean_charges_e": {"Mg": 1.75, "Fe": 1.92, "Al": 2.56, "O": -1.56}, "charges_of_unlike_sites_e": {"O1": -1.59, "O2": -1.52}, "mean_basin_volumes_Å3": {"Mg": 4.4, "Fe": 7.3, "Al": 3.8, "O": 13.6}}, "structure": {"cell": {"a": 5.821, "c": 8.227}, "sites": [["Mg", "4a", 0, 0.2443, 0], ["Fe", "4b", 0.5, 0.2411, 0], ["Al", "4c", 0.2516, 0.2516, 0.375], ["O", "8d", 0.0018, 0.2546, 0.7489], ["O", "8d", 0.2541, 0.4955, 0.9965]], "relaxed_in": "r²SCAN+U (U = 2.5 eV on Fe)", "starting_structure": "a calculated one from the Open Quantum Materials Database"}, "ground_state": {"method": "r²SCAN+U", "program": "our DFT code", "energy_above_hull_meV_per_atom": 48, "magnetic_order": "antiferromagnetic"}, "notes_on_the_results": {"notes": ["The remaining notes are on the crystal's structure and ground state.", "Another structure of this formula, one from the Materials Project in space group Imma, lies 17 meV per atom below the crystal."]}, "run_times": {"this_property": ["Our DFT code, r²SCAN+U single point with Bader charges (56 atoms, 96 k-points, spin-polarised): 4.0 min on 16 vCPUs (Intel Xeon)."]}}